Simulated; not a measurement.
{"formula": "Pb2CdNpO6", "space_group": "P2_1/c", "property": "orbital make-up of the electronic states", "method": {"name": "r²SCAN+U (U = 1 eV on Np), with Löwdin's projections of the states", "program": "dft", "known_error": "We haven't tested it with a U on an f shell, and without a U another choice of orbitals often changes a share by 10 to 60% of itself, and typically moves a centre by 0.1 eV, or by 0.3 for an early metal's d and 0.7 for a metal's p."}, "notes": ["The DFT code projects the states on free atoms' orbitals, made orthogonal by Löwdin's method, and our own script averages over energy, so counts and shares are approximate.", "A shell's centre is the mean energy of the middle 80% of its filled states, over all its element's atoms, and its marks are the means around their 10% and 90% points. Its count includes its share of the bonds, so a formally empty shell has one too.", "What a shell has below the lowest energy that is counted, as in the 2s bands of N, O and F, is left out, so its count can be short.", "In our tests against measurement (in arXiv:1505.05245 and arXiv:2007.11150), r²SCAN put the d states of Zn and Cd 1.6 to 3.2 eV too high.", "Energies are from the valence-band top, and states are counted down to −12 eV, or −17 for Pb 6s and Cd 4d. A shell may have gaps between its marks, so its centre is a mean and needn't be a level. Weight in a distant band can pull a mark far out, and the centre too.", "The U lowers the filled states of the shell that it acts on and raises the empty ones, so these figures depend on its size.", "In reality the 5f states of Np are much changed by spin–orbit coupling and by correlation, which are left out, so their figures are only a rough guide.", "The shares of the highest filled and the lowest empty state are means over any states that are degenerate with them. Those within 0.3 eV can differ, since a flatter band nearby can outweigh that state.", "The rest of the states lies in shells that aren't named, such as most elements' outer s, or in no orbital, as between the atoms. Most metals' empty p shells aren't projected on, so their neighbours' counts and shares take in part of that weight.", "The d shell of Np is wide enough to take in part of the neighbours' states, so its weight in the filled states can be too high.", "These states are calculated without spin–orbit coupling, which would split Pb 6p.", "The remaining notes are on the crystal's structure and ground state.", "The ground state's moments on neptunium are the spins alone, without the orbital moments that spin–orbit coupling brings. The real moments on neptunium, and their order, may be quite different, or they may vanish.", "With spin–orbit coupling a gap in r²SCAN+U is usually too narrow, so it needn't be nearer the real one than the gap without.", "r²SCAN+U can choose the wrong magnetic order, or give one to a crystal that really has none."], "caution": "The crystal's structure or ground state is in some doubt; see the notes after the results.", "values": {"filled_shells": {"Pb 6s": {"electrons_per_atom": 1.8, "centre_eV": -5.46, "lower_mark_eV": -7.5, "upper_mark_eV": -0.5}, "Pb 6p": {"electrons_per_atom": 0.9, "centre_eV": -2.95, "lower_mark_eV": -4.5, "upper_mark_eV": -1.2}, "Cd 4d": {"electrons_per_atom": 9.9, "centre_eV": -6.65, "lower_mark_eV": -7.1, "upper_mark_eV": -5.2}, "Np 6d": {"electrons_per_atom": 1.7, "centre_eV": -3.79, "lower_mark_eV": -7.0, "upper_mark_eV": -1.8}, "Np 5f": {"electrons_per_atom": 3.6, "centre_eV": -1.5, "lower_mark_eV": -3.1, "upper_mark_eV": -0.4}, "O 2p": {"electrons_per_atom": 4.8, "centre_eV": -2.24, "lower_mark_eV": -4.6, "upper_mark_eV": -0.6}}, "shares_within_0.3_eV_of_the_valence_band_top_percent": {"O 2p": 66, "Pb 6s": 15, "Np 5f": 12, "Pb 6p": 1, "Np 6d": 1, "Cd 4d": 1, "the rest": 4}, "shares_within_0.3_eV_of_the_conduction_band_bottom_percent": {"Np 5f": 83, "O 2p": 11, "Pb 6p": 3, "the rest": 3}, "shares_of_the_highest_filled_state_percent": {"O 2p": 69, "Pb 6s": 17, "Np 5f": 9, "Pb 6p": 1, "the rest": 4}, "shares_of_the_lowest_empty_state_percent": {"Np 5f": 84, "O 2p": 5, "Pb 6p": 1, "the rest": 10}}, "structure": {"cell": {"a": 5.857, "b": 6.081, "c": 10.38, "beta": 124.26}, "sites": [["Pb", "4e", 0.247, 0.0474, 0.7336], ["Cd", "2a", 0, 0, 0], ["Np", "2d", 0.5, 0, 0.5], ["O", "4e", 0.1706, 0.1743, 0.4772], ["O", "4e", 0.2813, 0.7278, 0.4546], ["O", "4e", 0.3449, 0.0424, 0.2574]], "relaxed_in": "r²SCAN+U (U = 1 eV on Np)", "starting_structure": "a calculated one from the Alexandria database"}, "ground_state": {"method": "r²SCAN+U", "program": "dft", "energy_above_hull_meV_per_atom": 7, "magnetic_order": "antiferromagnetic", "kind_of_order_is_decided_in_this_method": false}, "notes_on_the_results": {"notes": ["The remaining notes are on the crystal's structure and ground state.", "The magnetic order is undecided, since the lowest states are too close to rank with confidence.", "The gap depends on the order: in r²SCAN+U and on the same k-points, another state, with a net moment of 1.0 μB per formula unit, has a gap that is 0.13 eV narrower.", "The electrons with a U may settle in several states, and this is the lowest that a search found in this cell."]}, "run_times": {"this_property": ["r²SCAN+U single point with density of states (20 atoms, 60 k-points, 630-point k-mesh for the density of states, spin-polarised): 4.0 min on 16 vCPUs (Intel Xeon)."]}}